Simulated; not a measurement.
{"formula": "V2GeC", "space_group": "P6_3/mmc", "property": "the optical frequencies, with the atoms that move in each", "method": {"name": "lattice dynamics at Γ, starting from the crystal as relaxed in HSEsol", "program": "our DFT code", "run_in": "HSEsol", "as_run": ["Our DFT code calculated the vibrations at Γ from displacements in HSEsol, for the relaxed crystal. No second code here has checked a metal's vibrations in a hybrid."], "in_general": "The harmonic frequencies at the zone centre of the primitive cell are calculated in the ground state's own method and magnetic order, for a metal or an insulator. They leave out the longitudinal shift, anharmonicity and the rest of the zone, so they can't show that a crystal is stable. Against 15 or more crystals' measurements, r²SCAN's and HSE06's highest frequency was typically 2 or 3% off, more if soft. Our DFT code gives the force constants, or VASP the forces on displaced atoms, from which our own scripts take them. The scripts impose the crystal's symmetry and the acoustic sum rule, and find the modes."}, "caution": "Some of these results are doubtful; see the notes after them.", "values": {"lowest_optical_vibration_at_Γ_in_cm⁻¹": 132, "highest_vibration_at_Γ_without_the_longitudinal_shift_in_cm⁻¹": 691}, "structure": {"cell": {"a": 2.971, "c": 11.741}, "sites": [["V", "4f", "1/3", "2/3", 0.5896], ["Ge", "2c", "1/3", "2/3", 0.25], ["C", "2a", 0, 0, 0]], "relaxed_in": "HSEsol", "starting_structure": "a calculated one from the Materials Project"}, "notes_on_the_results": {"notes": ["Our DFT code calculated the vibrations at Γ from displacements in HSEsol, for the relaxed crystal. No second code here has checked a metal's vibrations in a hybrid.", "Optical vibrations at Γ in cm⁻¹, each with the element that has the largest share of its kinetic energy: 132 (×2, 94% Ge), 142 (×2, 90% V), 183 (91% V), 185 (×2, 61% Ge), 212 (88% Ge), 278 (×2, 100% V), 286 (×2, 94% V), 308 (61% Ge), 321 (100% V), 350 (88% V), 688 (91% C), 689 (×2, 90% C), 691 (×2, 90% C), 691 (90% C).", "Each element's frequency in cm⁻¹, if one of its atoms moved in every primitive cell, all in step, with the other atoms held, as a root mean square over sites and directions: V 277, Ge 182 and C 658. That leaves out the forces between an atom and its own copies, the nearest 3.0 Å away, so an atom that moved alone could be far faster. The root mean square of all the frequencies at Γ, with the three acoustic ones as zero, is 393 cm⁻¹."]}, "run_times": {"this_calculation": ["Our DFT code, HSEsol finite-difference Γ-point phonons with their ground state (8 atoms, 1,445 k-points): 13 min on 32 vCPUs (AMD EPYC).", "Our DFT code, r²SCAN single point with band energies (8 atoms, 676 k-points, bands at 216 k-points): 8 s on 4 vCPUs (AMD EPYC).", "Together these used 7.1 vCPU-hours."]}}